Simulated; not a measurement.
{"material": "amorphous Si₁O₁.₄₅N₀.₃₆ on monolayer WS₂", "family": "amorphous insulators on monolayer channels", "design": {"channel": "WS2", "host": "Si", "guest": null, "share": 0.1, "nitrogen": 0.2}, "what": "one periodic stack of amorphous Si₁O₁.₄₅N₀.₃₆ and monolayer WS₂, with two interfaces", "formula": "W12H8N18O71S24Si47", "method": "A stack is periodic, with one perfect trigonal prismatic sheet of 12 formula units between the two faces of a film of the insulator. The film was melted and quenched alone by the learned potential PET-MAD, with every mass set to 25 u, and four hydrogens on each face, which extra anions balance (two H₂O in an oxide). Restraints kept it within 21 Å, the anions apart, and each hydrogen on an anion near its face. That potential, with D3's dispersion, laid the sheet on the film and set the stack's height. Then r²SCAN+rVV10 relaxed its atoms for up to about eight steps at Γ, and r²SCAN at one other k-point lined up the sheet and the film's middle by the potentials at their atoms. The insulator's edges are medians over 6 cells of the glass alone, which PET-MAD quenched and r²SCAN relaxed. They are from PBE0 with 1/ε∞ of exact exchange, in one snapshot of PET-MAD's zero-point and 300 K vibrations. The sheet is cut from the 2H crystal, as r²SCAN+rVV10 relaxes that. Its edges are the free sheet's in HSE06, each moved as spin–orbit coupling moves r²SCAN's. The code is our DFT code, but for the crystal, the spin–orbit shifts and the glass's ε∞, which are VASP's.", "check_against_measurements": {"summary": "This method failed its check, against 20 barriers for holes by photoemission on MoS₂ and WS₂ of one or more layers. A change of insulator was 1.31 eV off (root mean square), where 0.5 was allowed and predicting no change gives 1.28. The values were 1.0 eV off, and the worst, one each of TiO₂ and ZnO, 2.5 eV. Three changes of channel on silica were 0.95 eV off, against 0.57. Six conduction edges by internal photoemission were from 0.4 eV too low to 1.4 eV too high. These figures are from before hydrogen was tethered to the anions in the melt. The channel's gap, which the barrier for electrons subtracts, is unchecked, as are the density, the permittivity and the bonds.", "properties": {}}, "caveats": ["The barriers rest on the dipoles of the film's faces, which the potential and the assumed amount of hydrogen set, and the standard errors leave that out. The potential feels no long-range field, and nothing keeps a film unpolarised. So a stack's barriers are for the film's middle, between faces whose own can differ by 2 eV. An insulator that is grown on a sheet may meet it quite differently, and its screening of the sheet's gap isn't included.", "A stack has a gap if r²SCAN gives it over 0.3 eV at its one k-point. The others are averaged in, and the mean is unsound if they are the majority.", "By our own rule, a cell is partly crystallised if its cations' strongest Bragg peak is over half a perfect crystal's. Glassy ones have 0.15 to 0.4 of it, and some lie between.", "The hybrid's gaps of these glasses can miss those of real films by about 2 eV either way. Silica's is 9.9 eV against a measured 8.9 (Afanas'ev and Stesmans, 2000).", "The quick quench leaves defects in some films, such as molecules of water, or silicon with under four anions."], "against_photoemission": "This very pair wasn't compared. In the check's SiO₂ on monolayer WS₂, the barrier for holes is 0.97 eV above one group's measured value. In the check's SiO₂ on multilayer WS₂, the insulator's conduction edge over the channel's valence edge is 0.59 eV above one group's measured value, and the barrier for holes is 0.85 eV above one group's measured value. Nitrogen moves the valence edge, and this design may miss by another amount.", "this_stack": {"electron_barrier_ev": 2.293, "hole_barrier_ev": 3.021, "r2scan_gap_at_one_k_point_ev": 2.457}, "mean_of_all_stacks": {"electron_barrier_ev": 2.505, "hole_barrier_ev": 2.801, "percent_with_a_gap": 81.25}, "partly_crystallised": false, "strongest_bragg_peak_of_the_cations": 0.193, "closest_pair_across_without_hydrogen": {"atoms": "S–O", "angstrom": 3.07}, "hydrogens_on_no_anion": 0, "oxygens_with_two_or_more_hydrogens": 0, "silicons_with_under_four_anions": 3, "quench_ps": 13.8, "structure_from_learned_potential": {"lattice_angstrom": [[10.97, 0.0, 0.0], [-5.485, 9.5, 0.0], [0.0, 0.0, 28.004]], "sites_fractional": [["W", 0.1698, 0.6865, 0.0564], ["S", 0.8378, 0.3539, 0.0004], ["S", 0.8362, 0.3532, 0.1122], ["W", 0.3367, 0.0203, 0.0555], ["S", 0.0038, 0.6872, 0.0009], ["S", 0.0038, 0.6873, 0.1123], ["W", 0.1701, 0.1874, 0.0557], ["S", 0.8374, 0.8544, 0.0013], ["S", 0.8378, 0.8544, 0.1124], ["W", 0.3371, 0.5205, 0.0559], ["S", 0.0034, 0.1877, 0.0008], ["S", 0.0046, 0.1873, 0.1122], ["W", 0.5042, 0.8537, 0.0561], ["S", 0.1698, 0.5203, 0.0006], ["S", 0.1705, 0.5205, 0.1122], ["W", 0.5039, 0.3531, 0.0558], ["S", 0.169, 0.0195, 0.0], ["S", 0.171, 0.0221, 0.1112], ["W", 0.6703, 0.6866, 0.0567], ["S", 0.3369, 0.3536, 0.9999], ["S", 0.3375, 0.3537, 0.111], ["W", 0.8373, 0.021, 0.0565], ["S", 0.5046, 0.6871, 0.0005], ["S", 0.5033, 0.6871, 0.112], ["W", 0.6704, 0.1867, 0.0559], ["S", 0.3362, 0.8525, 0.0003], ["S", 0.3375, 0.8545, 0.1114], ["W", 0.837, 0.52, 0.0564], ["S", 0.5035, 0.1862, 0.9997], ["S", 0.5029, 0.1861, 0.1111], ["W", 0.0037, 0.8534, 0.0565], ["S", 0.6702, 0.5201, 0.0008], ["S", 0.6699, 0.5193, 0.1122], ["W", 0.0035, 0.3535, 0.0565], ["S", 0.6712, 0.02, 0.0003], ["S", 0.6704, 0.0207, 0.112], ["N", 0.2727, 0.2957, 0.2223], ["O", 0.7026, 0.1339, 0.8489], ["O", 0.7582, 0.3938, 0.2564], ["O", 0.2987, 0.5986, 0.7338], ["O", 0.3161, 0.7513, 0.6594], ["O", 0.5068, 0.0037, 0.687], ["Si", 0.4684, 0.4424, 0.7992], ["Si", 0.4787, 0.8745, 0.6517], ["O", 0.1026, 0.8094, 0.5014], ["N", 0.8057, 0.5669, 0.7236], ["Si", 0.2063, 0.7417, 0.5075], ["O", 0.6777, 0.5292, 0.4989], ["N", 0.687, 0.3686, 0.8864], ["O", 0.5824, 0.824, 0.6746], ["Si", 0.9854, 0.0767, 0.6682], ["N", 0.3949, 0.8724, 0.4968], ["O", 0.7122, 0.7347, 0.4341], ["O", 0.3043, 0.8377, 0.7454], ["O", 0.8347, 0.1552, 0.7685], ["N", 0.6464, 0.9367, 0.4249], ["O", 0.07, 0.6892, 0.8868], ["N", 0.5185, 0.9202, 0.5929], ["N", 0.89, 0.597, 0.8272], ["N", 0.9399, 0.1731, 0.3952], ["O", 0.7235, 0.0076, 0.3363], ["O", 0.1062, 0.0453, 0.6457], ["Si", 0.5415, 0.1192, 0.3587], ["O", 0.9552, 0.9317, 0.3997], ["Si", 0.771, 0.5164, 0.781], ["Si", 0.0469, 0.899, 0.5309], ["N", 0.3672, 0.502, 0.8109], ["O", 0.5682, 0.9578, 0.7777], ["Si", 0.3525, 0.8217, 0.3223], ["O", 0.4746, 0.201, 0.3874], ["Si", 0.09, 0.5404, 0.335], ["O", 0.5785, 0.2724, 0.4799], ["O", 0.2449, 0.8041, 0.5662], ["O", 0.1981, 0.6825, 0.4477], ["Si", 0.9901, 0.434, 0.5144], ["Si", 0.6516, 0.9006, 0.5676], ["Si", 0.1719, 0.9155, 0.2584], ["O", 0.0192, 0.7724, 0.6664], ["N", 0.272, 0.1105, 0.4664], ["O", 0.9298, 0.3908, 0.854], ["O", 0.5937, 0.7352, 0.3512], ["Si", 0.9696, 0.7569, 0.8696], ["Si", 0.9464, 0.6125, 0.6844], ["O", 0.6863, 0.1756, 0.3896], ["Si", 0.0023, 0.2041, 0.7685], ["O", 0.2386, 0.8383, 0.2908], ["Si", 0.3647, 0.2324, 0.2489], ["O", 0.8785, 0.5077, 0.6388], ["Si", 0.637, 0.4893, 0.6971], ["O", 0.4482, 0.1104, 0.7588], ["O", 0.4886, 0.209, 0.2209], ["N", 0.704, 0.3391, 0.7922], ["Si", 0.8634, 0.2027, 0.5975], ["O", 0.9338, 0.0561, 0.9039], ["O", 0.943, 0.3322, 0.5605], ["O", 0.7522, 0.8522, 0.2745], ["O", 0.9297, 0.899, 0.4941], ["O", 0.4455, 0.7005, 0.4336], ["O", 0.9614, 0.0543, 0.2238], ["O", 0.6164, 0.3639, 0.6612], ["O", 0.6645, 0.777, 0.5942], ["N", 0.0352, 0.5089, 0.2814], ["O", 0.9657, 0.8257, 0.5806], ["O", 0.0285, 0.1359, 0.7213], ["Si", 0.2401, 0.5121, 0.7843], ["Si", 0.757, 0.0773, 0.3896], ["O", 0.4292, 0.9516, 0.3604], ["O", 0.1627, 0.056, 0.5491], ["Si", 0.9922, 0.879, 0.6353], ["Si", 0.7355, 0.534, 0.8683], ["O", 0.6343, 0.6161, 0.6688], ["Si", 0.5938, 0.2846, 0.2667], ["O", 0.4394, 0.289, 0.8203], ["Si", 0.0201, 0.0824, 0.3731], ["Si", 0.8835, 0.8211, 0.4432], ["Si", 0.2721, 0.623, 0.4144], ["O", 0.1345, 0.5743, 0.5262], ["O", 0.4837, 0.8277, 0.291], ["O", 0.4899, 0.3419, 0.2872], ["O", 0.8891, 0.2503, 0.2297], ["Si", 0.8011, 0.5394, 0.4623], ["Si", 0.3007, 0.2139, 0.4231], ["O", 0.6204, 0.8496, 0.5126], ["Si", 0.5265, 0.8653, 0.4719], ["Si", 0.4595, 0.9759, 0.7427], ["O", 0.7793, 0.9452, 0.8267], ["Si", 0.5266, 0.2677, 0.7769], ["O", 0.4131, 0.0842, 0.5511], ["O", 0.6503, 0.5453, 0.8191], ["N", 0.5288, 0.407, 0.7443], ["Si", 0.586, 0.3748, 0.5254], ["N", 0.8581, 0.8982, 0.6617], ["N", 0.8146, 0.6727, 0.9033], ["Si", 0.2445, 0.6969, 0.7116], ["O", 0.2562, 0.0814, 0.2729], ["N", 0.1752, 0.6019, 0.8178], ["Si", 0.3176, 0.1432, 0.524], ["O", 0.9892, 0.0523, 0.3174], ["O", 0.0959, 0.371, 0.7678], ["O", 0.9946, 0.4406, 0.3784], ["Si", 0.7186, 0.0405, 0.8049], ["O", 0.1859, 0.8837, 0.2031], ["O", 0.0379, 0.1471, 0.8161], ["Si", 0.9446, 0.0075, 0.849], ["O", 0.1888, 0.1838, 0.3814], ["Si", 0.7303, 0.3685, 0.6232], ["Si", 0.5609, 0.3277, 0.4276], ["O", 0.6771, 0.3781, 0.5706], ["O", 0.7501, 0.2322, 0.6251], ["O", 0.0735, 0.6049, 0.71], ["O", 0.585, 0.1675, 0.3044], ["Si", 0.8989, 0.3782, 0.2552], ["O", 0.4378, 0.3728, 0.4255], ["O", 0.9913, 0.3366, 0.4705], ["O", 0.963, 0.1897, 0.6373], ["Si", 0.6083, 0.7709, 0.4068], ["Si", 0.6378, 0.8562, 0.3097], ["O", 0.0053, 0.8623, 0.2667], ["O", 0.717, 0.4489, 0.4141], ["N", 0.2542, 0.6632, 0.3543], ["O", 0.2072, 0.4505, 0.4149], ["O", 0.9101, 0.6898, 0.4397], ["Si", 0.9259, 0.9552, 0.2699], ["Si", 0.6874, 0.7772, 0.6518], ["N", 0.0176, 0.9087, 0.849], ["O", 0.7915, 0.0549, 0.5684], ["Si", 0.3999, 0.9312, 0.5553], ["O", 0.4202, 0.314, 0.5371], ["Si", 0.7574, 0.3, 0.8459], ["Si", 0.0327, 0.3463, 0.4156], ["O", 0.8796, 0.4778, 0.4938], ["Si", 0.027, 0.562, 0.8469], ["H", 0.9319, 0.1271, 0.2251], ["H", 0.1691, 0.2309, 0.2154], ["H", 0.2706, 0.8881, 0.1912], ["H", 0.3156, 0.3851, 0.2031], ["H", 0.6826, 0.3502, 0.922], ["H", 0.8911, 0.1137, 0.9071], ["H", 0.782, 0.7171, 0.9278], ["H", 0.2507, 0.7024, 0.8247]]}, "structure_after_r2scan": {"lattice_angstrom": [[10.97, 0.0, 0.0], [-5.485, 9.5, 0.0], [0.0, 0.0, 28.004]], "sites_fractional": [["W", 0.1662, 0.7072, 0.0567], ["S", 0.8339, 0.3747, 0.0008], ["S", 0.8329, 0.3738, 0.1129], ["W", 0.3326, 0.0408, 0.0561], ["S", 0.9999, 0.7076, 0.001], ["S", 0.9997, 0.7072, 0.1129], ["W", 0.1661, 0.2073, 0.0561], ["S", 0.8331, 0.8738, 0.001], ["S", 0.8329, 0.8738, 0.1129], ["W", 0.3332, 0.5412, 0.0561], ["S", 0.9995, 0.2084, 0.0008], ["S", 0.0005, 0.2076, 0.1128], ["W", 0.501, 0.8744, 0.0561], ["S", 0.1658, 0.5407, 0.0004], ["S", 0.1672, 0.541, 0.1128], ["W", 0.4993, 0.3734, 0.0564], ["S", 0.1653, 0.0401, 0.0001], ["S", 0.1669, 0.042, 0.1124], ["W", 0.6663, 0.707, 0.0568], ["S", 0.3331, 0.3741, 0.0001], ["S", 0.333, 0.3746, 0.1118], ["W", 0.8335, 0.041, 0.0568], ["S", 0.5006, 0.7075, 0.0002], ["S", 0.4995, 0.7075, 0.1124], ["W", 0.6665, 0.2072, 0.0565], ["S", 0.3328, 0.8734, 0.0003], ["S", 0.3349, 0.8748, 0.1117], ["W", 0.8331, 0.5409, 0.0569], ["S", 0.4998, 0.2072, 0.0002], ["S", 0.4992, 0.2067, 0.112], ["W", 0.9999, 0.8741, 0.0569], ["S", 0.6655, 0.5395, 0.0011], ["S", 0.6656, 0.5398, 0.1129], ["W", 0.0003, 0.3744, 0.0569], ["S", 0.6677, 0.0414, 0.0002], ["S", 0.6665, 0.0408, 0.1126], ["N", 0.2753, 0.2939, 0.2266], ["O", 0.7032, 0.1296, 0.8483], ["O", 0.7585, 0.3841, 0.2536], ["O", 0.3006, 0.5936, 0.7341], ["O", 0.3163, 0.7451, 0.6594], ["O", 0.5074, 0.9981, 0.6871], ["Si", 0.4687, 0.4382, 0.7982], ["Si", 0.4788, 0.8682, 0.652], ["O", 0.1024, 0.8041, 0.501], ["N", 0.807, 0.5614, 0.7226], ["Si", 0.2058, 0.7359, 0.5073], ["O", 0.6774, 0.5234, 0.4991], ["N", 0.6861, 0.3649, 0.8855], ["O", 0.5832, 0.818, 0.6745], ["Si", 0.9875, 0.0717, 0.6678], ["N", 0.3941, 0.8654, 0.4972], ["O", 0.712, 0.7289, 0.4343], ["O", 0.3042, 0.8319, 0.7452], ["O", 0.8353, 0.1498, 0.7677], ["N", 0.6452, 0.9296, 0.425], ["O", 0.0668, 0.6828, 0.8868], ["N", 0.5175, 0.9128, 0.5929], ["N", 0.8899, 0.5926, 0.8263], ["N", 0.9414, 0.1665, 0.3954], ["O", 0.7261, 0.9987, 0.3371], ["O", 0.1077, 0.0395, 0.6452], ["Si", 0.5463, 0.1143, 0.3583], ["O", 0.955, 0.925, 0.3995], ["Si", 0.771, 0.5113, 0.78], ["Si", 0.0467, 0.8935, 0.5309], ["N", 0.3694, 0.4994, 0.8116], ["O", 0.569, 0.9521, 0.7774], ["Si", 0.3564, 0.8169, 0.3222], ["O", 0.4806, 0.1971, 0.3862], ["Si", 0.0931, 0.5355, 0.3339], ["O", 0.5788, 0.2664, 0.4795], ["O", 0.243, 0.7981, 0.5661], ["O", 0.1987, 0.6774, 0.4472], ["Si", 0.9902, 0.4284, 0.514], ["Si", 0.6514, 0.8949, 0.5678], ["Si", 0.1752, 0.9124, 0.2599], ["O", 0.0218, 0.7668, 0.6657], ["N", 0.2749, 0.1061, 0.4665], ["O", 0.9289, 0.3865, 0.8537], ["O", 0.5924, 0.7272, 0.3516], ["Si", 0.9688, 0.7523, 0.869], ["Si", 0.9478, 0.6068, 0.6839], ["O", 0.6909, 0.1707, 0.3894], ["Si", 0.0033, 0.1998, 0.7681], ["O", 0.2416, 0.8336, 0.2916], ["Si", 0.366, 0.2265, 0.2513], ["O", 0.8795, 0.5028, 0.6379], ["Si", 0.6383, 0.4839, 0.6963], ["O", 0.4482, 0.104, 0.7595], ["O", 0.4843, 0.1971, 0.2221], ["N", 0.7041, 0.3342, 0.7912], ["Si", 0.8647, 0.1972, 0.5971], ["O", 0.9334, 0.0519, 0.9035], ["O", 0.9439, 0.326, 0.5598], ["O", 0.7544, 0.8442, 0.2751], ["O", 0.9296, 0.8939, 0.4939], ["O", 0.4454, 0.694, 0.4339], ["O", 0.9638, 0.0457, 0.2238], ["O", 0.6169, 0.3578, 0.6605], ["O", 0.666, 0.7723, 0.5941], ["N", 0.0346, 0.5105, 0.2807], ["O", 0.9656, 0.82, 0.5804], ["O", 0.0304, 0.1324, 0.7207], ["Si", 0.241, 0.5074, 0.7847], ["Si", 0.7586, 0.0703, 0.3901], ["O", 0.434, 0.9463, 0.3604], ["O", 0.1624, 0.0513, 0.5486], ["Si", 0.9935, 0.8734, 0.6352], ["Si", 0.7342, 0.5302, 0.8675], ["O", 0.6374, 0.6108, 0.6674], ["Si", 0.5957, 0.2758, 0.266], ["O", 0.4395, 0.2851, 0.8193], ["Si", 0.0205, 0.0761, 0.373], ["Si", 0.8833, 0.8152, 0.4432], ["Si", 0.2724, 0.6171, 0.4143], ["O", 0.135, 0.5684, 0.5254], ["O", 0.4867, 0.8222, 0.2908], ["O", 0.496, 0.3362, 0.2878], ["O", 0.8977, 0.2451, 0.2324], ["Si", 0.8007, 0.5336, 0.4624], ["Si", 0.297, 0.2124, 0.4249], ["O", 0.6196, 0.8436, 0.5127], ["Si", 0.5259, 0.859, 0.472], ["Si", 0.4596, 0.9701, 0.7428], ["O", 0.7803, 0.9403, 0.8263], ["Si", 0.5267, 0.2624, 0.7763], ["O", 0.4125, 0.0775, 0.5514], ["O", 0.6503, 0.5421, 0.818], ["N", 0.5302, 0.4026, 0.7435], ["Si", 0.5867, 0.3685, 0.5252], ["N", 0.86, 0.893, 0.6616], ["N", 0.8119, 0.6695, 0.9025], ["Si", 0.2452, 0.6906, 0.7117], ["O", 0.2573, 0.0769, 0.2763], ["N", 0.1761, 0.597, 0.8184], ["Si", 0.3184, 0.1376, 0.5245], ["O", 0.9915, 0.0467, 0.3173], ["O", 0.0972, 0.3667, 0.7677], ["O", 0.9971, 0.4337, 0.3768], ["Si", 0.7196, 0.0359, 0.8046], ["O", 0.1927, 0.8892, 0.2042], ["O", 0.0383, 0.1425, 0.8157], ["Si", 0.9456, 0.0034, 0.8489], ["O", 0.1891, 0.1796, 0.3818], ["Si", 0.7316, 0.3628, 0.6229], ["Si", 0.5604, 0.3202, 0.4269], ["O", 0.6781, 0.3691, 0.5699], ["O", 0.7523, 0.2268, 0.6252], ["O", 0.0742, 0.5984, 0.7097], ["O", 0.5907, 0.1607, 0.3038], ["Si", 0.902, 0.3744, 0.2548], ["O", 0.4382, 0.3674, 0.4251], ["O", 0.9902, 0.332, 0.4695], ["O", 0.9658, 0.1837, 0.6361], ["Si", 0.6078, 0.7642, 0.407], ["Si", 0.6397, 0.8486, 0.3098], ["O", 0.0077, 0.855, 0.2679], ["O", 0.7169, 0.4434, 0.4143], ["N", 0.2572, 0.6576, 0.354], ["O", 0.2082, 0.4447, 0.4148], ["O", 0.9098, 0.684, 0.4397], ["Si", 0.9279, 0.9474, 0.2701], ["Si", 0.689, 0.7723, 0.6518], ["N", 0.0204, 0.9059, 0.849], ["O", 0.7906, 0.0498, 0.5678], ["Si", 0.3988, 0.9241, 0.5557], ["O", 0.4212, 0.3083, 0.5374], ["Si", 0.7566, 0.2957, 0.8452], ["Si", 0.0335, 0.3403, 0.415], ["O", 0.8796, 0.4728, 0.494], ["Si", 0.0268, 0.5575, 0.8465], ["H", 0.9352, 0.1191, 0.2251], ["H", 0.1722, 0.2306, 0.2186], ["H", 0.2811, 0.9039, 0.1919], ["H", 0.3197, 0.3865, 0.2092], ["H", 0.6853, 0.3483, 0.9211], ["H", 0.8868, 0.106, 0.9063], ["H", 0.7737, 0.725, 0.9191], ["H", 0.2518, 0.6973, 0.8259]]}, "definitions": "The barrier for holes is the channel's valence edge less the insulator's, and that for electrons is the insulator's conduction edge less the channel's. By our own rule, the glass's valence edge passes over one filled level for every 20 anions, which in oxides usually puts it 0.2 to 0.7 eV under the highest, and with nitrogen can put it further. Its conduction edge passes over up to as many empty levels that are spread over fewer than ten atoms.", "run_times": ["r²SCAN and HSE06 on the channel in our DFT code, 2 runs (3 to 12 atoms): 22 to 28 s each on 16 vCPUs (AMD EPYC, Intel Xeon).", "melt, quench and vibrations of the glass with PET-MAD, 6 runs (121 atoms): 1,526 to 1,768 s each on 4 vCPUs (Intel Xeon).", "r²SCAN relaxation of the glass in our DFT code, 6 runs (121 atoms): 119 to 493 s each on 16 vCPUs (AMD EPYC, Intel Xeon).", "levels of the glass in our DFT code, once with HSE06 and twice with dielectric-dependent PBE0, 6 runs (121 atoms): 172 to 542 s each on 16 vCPUs (AMD EPYC, Intel Xeon).", "melt and quench of the film with PET-MAD, 16 runs (144 atoms): 1,155 to 2,619 s each on 4 vCPUs (AMD EPYC, Intel Xeon).", "relaxation of the sheet on the film with PET-MAD and D3, 16 runs (180 atoms): 574 to 1,350 s each on 4 vCPUs (AMD EPYC).", "r²SCAN+rVV10 relaxation of the stack in our DFT code, 16 runs (180 atoms): 76 to 167 s each on 16 vCPUs (AMD EPYC)."]}